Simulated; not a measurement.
{"formula": "WPO5", "space_group": "P2_12_12_1", "property": "magnetic ground state among collinear orders", "method": {"name": "r²SCAN+U (U = 3 eV on W)", "program": "dft", "known_error": "On oxides and halides with a U in our tests, it told rightly whether a magnet has a net moment or is an antiferromagnet in 158 of 184, missed measured ordered moments by 0.3 μB on average, and gave an order to 10 of 11 that really have none. Its competing phases and elements may have used one too. Put on one zero, their energies agreed within 0.13 meV per atom in nine of ten, but about one magnetic run in fifty ended in another state."}, "notes": ["The moments are spins alone, and a site's is that within a sphere whose radius is about 0.4 of its atom's shortest bond. That holds only a third to three quarters of a 4d or 5d ion's spin.", "A label such as W1 counts that element's sites, in the structure's order.", "The values with spin–orbit coupling rest on a further run, with no atom moved and the spins started along c. All the others leave it out.", "A real form can lie above another if it is made at high pressure or temperature. DFT can also misrank two forms, as r²SCAN puts rutile above anatase, and hcp Co above bcc.", "The gap in r²SCAN+U may be too narrow, but a U on Mo or W can also open a gap in a crystal that is really a metal.", "The magnetic orders were compared without spin–orbit coupling, which is strong on W, and can change which is lowest.", "A U can give moments to a compound with one d electron that really has none, as it does the metal SrVO₃, and VO₂, whose ions really pair.", "With a U, an order of the d orbitals can distort a crystal far more than it really does."], "caution": "Some of these results are doubtful; see the notes after them.", "structure": {"cell": {"a": 5.285, "b": 12.313, "c": 13.058}, "sites": [["W", "4a", 0.2437, 0.1003, 0.3998], ["W", "4a", 0.2467, 0.4016, 0.4044], ["P", "4a", 0.2261, 0.3684, 0.7699], ["P", "4a", 0.2326, 0.1313, 0.7698], ["O", "4a", 0.0263, 0.0784, 0.5182], ["O", "4a", 0.027, 0.4207, 0.5109], ["O", "4a", 0.0289, 0.6194, 0.7763], ["O", "4a", 0.042, 0.8795, 0.7697], ["O", "4a", 0.0561, 0.881, 0.1931], ["O", "4a", 0.0774, 0.6192, 0.1875], ["O", "4a", 0.2281, 0.5583, 0.3618], ["O", "4a", 0.2325, 0.942, 0.3624], ["O", "4a", 0.248, 0.7501, 0.3184], ["O", "4a", 0.2493, 0.2505, 0.4188]], "relaxed_in": "r²SCAN+U (U = 3 eV on W)", "starting_structure": "a measured one from the Crystallography Open Database"}, "values": {"magnetic_order": "ferromagnetic", "kind_of_order_is_decided_in_this_method": false, "net_moment_μB_per_formula_unit": 1.0, "magnetisation_T": 0.11, "site_moments_μB": {"W1": 0.63, "W2": 0.32, "O10": -0.13, "O1": -0.07, "O2": -0.08}, "with_spin_orbit": {"sizes_of_spin_moments_μB": {"W": {"from": 0.31, "to": 0.61}}, "net_spin_moment_μB_per_formula_unit": 0.97}, "without_it_on_the_same_k_points": {"sizes_of_spin_moments_μB": {"W": {"from": 0.32, "to": 0.63}}, "net_spin_moment_μB_per_formula_unit": 1.0}, "list_of_orders": [{"order": "parallel spins", "energy_meV_per_magnetic_atom": 0}, {"order": "spins opposed in none of the W1–W2 pairs at 3.69 Å, half at 5.34 Å and half of the W2–W2 pairs at 6.96 Å", "energy_meV_per_magnetic_atom": 0.2}, {"order": "spins opposed in none of the W1–W2 pairs at 3.69 Å, all at 5.34 Å and all of the W2–W2 pairs at 6.96 Å", "energy_meV_per_magnetic_atom": 0.3}]}, "ground_state": {"method": "r²SCAN+U", "program": "dft", "energy_above_hull_meV_per_atom": 18}, "notes_on_the_results": {"notes": ["By their coarse meshes of k-points, the list's energies can be several meV off.", "The crystal's relaxation began in space group Pnma with 56 atoms in the primitive cell, and didn't keep that symmetry.", "The crystal lies 18 meV per atom above another structure of this formula, one from the Materials Project in space group P2_12_12_1 too but with its atoms arranged differently.", "The magnetic order is undecided, since the lowest states are too close to rank with confidence. The values are for one of them. The pairs that O bridges at over 140° are W–O–W at 3.67 to 3.71 Å (155 to 167°).", "This is the lowest state found from 51 collinear starts. The list's distances and energies, per W, are from rougher runs with fewer k-points, on the structure relaxed from parallel spins. In the rougher runs, an opposed order at +0.4 meV per W has a gap in r²SCAN+U that is 0.08 eV wider than parallel spins'. The list leaves out further states, from +26 up.", "The electrons with a U may settle in several states, and this is the lowest that a search found in this cell. The orbitals with a U have less symmetry than the starting structure, and the atoms were free to follow."]}}